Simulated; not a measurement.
{"formula": "Eu5Bi3", "space_group": "P6_3/mcm", "property": "a calculation that gave no result", "of": {"calculation": "the Boltzmann equation for a magnet"}, "method": {"name": "An attempt at harmonic phonons and their coupling to each spin's electrons by linear response in PBEsol, without spin–orbit coupling, and then at the Boltzmann equation", "program": "dft"}, "notes": ["The remaining notes are on the crystal's structure and ground state.", "A real form can lie above another if it is made at high pressure or temperature. DFT can also misrank two forms, as r²SCAN puts rutile above anatase, and hcp Co above bcc.", "r²SCAN can make the volume of a compound of divalent Eu 5% too small."], "caution": "The crystal's structure or ground state is in some doubt; see the notes after the results.", "structure": {"cell": {"a": 9.502, "c": 7.059}, "sites": [["Eu", "4d", "1/3", "2/3", 0], ["Eu", "6g", 0.2528, 0, 0.25], ["Bi", "6g", 0.6117, 0, 0.25]], "relaxed_in": "r²SCAN+rVV10", "starting_structure": "a measured one from the Crystallography Open Database"}, "ground_state": {"method": "r²SCAN+rVV10", "program": "dft", "energy_above_hull_meV_per_atom": 10, "magnetic_order": "ferromagnetic"}, "notes_on_the_results": {"notes": ["No value is given. The calculation needed more memory than a run is given here. For the linear response, the crystal was first relaxed again in PBEsol, where its volume is 4.1% smaller. The moments within its atoms' spheres are 1% below the ground state's, and its net moment is 36.00 μB per formula unit, against the ground state's 36.00. PBEsol treats the f electrons of Eu as ordinary band electrons, which is wrong where they are nearly localised. The second relaxation and the linear response have no dispersion forces.", "The remaining notes are on the crystal's structure and ground state.", "The crystal lies 10 meV per atom above another structure of this formula, one built by analogy with a form of Ca₅Bi₃, in space group Pnma.", "r²SCAN puts europium's filled 4f states too high, which often closes a gap, and then makes its magnetic order unreliable. In that functional the crystal's electrons nearly fill whole bands, so the real one may well be a semiconductor.", "Spin–orbit coupling takes the ground state's density of states at the Fermi level from 0.28 to 1.39 per eV per atom. So large a change may come from a sharp peak, and is then unreliable.", "r²SCAN+rVV10 can choose the wrong magnetic order in a metal."]}, "run_times": {"this_calculation": ["PBEsol single point (16 atoms, 36 k-points, spin-polarised): 44 s on 4 vCPUs (AMD EPYC).", "PBEsol single point (16 atoms, 189 k-points, spin-polarised): 29 s on 16 vCPUs (Intel Xeon).", "PBEsol relaxation (16 atoms, 96 k-points, spin-polarised, 5 steps): 31 s on 16 vCPUs (Intel Xeon).", "PBEsol DFPT electron–phonon coupling with its ground state and Boltzmann resistivity, out of memory (16 atoms, 4×4×4 k-mesh, 2×2×2 q-mesh, spin-polarised): 5.6 h on 60 vCPUs (Intel Xeon).", "Together these used 339 vCPU-hours."]}}